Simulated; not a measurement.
{"what": "Modifying a surface, as before an etch: added Br, on bare NiSi(010), in the setting Pnma, whose b is the shortest axis", "coverage": "12 Br atoms in the cell, which is 10.6 per nm², or 3 for each (1×1) cell of the unreconstructed face", "series": "The coverage changes, through 1, 4, 8, 12 and 16 in the cell.", "method": "Plane-wave PAW DFT in our DFT code, with a smooth cutoff centred on 570 eV, a shifted 3×3 mesh, a dipole correction, and Gaussian smearing of 0.2 eV, extrapolated to zero. Slabs and gases were relaxed in r²SCAN+rVV10. RPBE and rev-vdW-DF2 are single points on the r²SCAN+rVV10 structures and lattice, and of those only rev-vdW-DF2 has dispersion. The cell keeps the untreated lattice, so a modified layer can be strained. Energies have no zero-point, thermal or spin–orbit terms, and none is a barrier. Each slab's energy had a search for lower electronic states, spin-polarised ones included. Each gas is the lowest of a few shapes, in each functional's own lowest spin, which needn't be the measured ground state.", "starting_surface": "Ni₄₀Si₄₀, over 112.9 Å². The slab was cut from the bulk crystal, with 5 atomic layers. The lowest 2 are held at the bulk's places. This five-layer slab takes a (1×2) distortion of up to 0.5 Å, which is calculated and not a measured one, and an adsorbate can change it.", "search": "Basin hopping with short anneals, on the learned potentials PET-MAD-XS and PET-MAD-S (1.6), which have no spin, tried 12,746 structures, with the added atoms on the surface, in its bonds and beneath it. From the lowest, 200 more were tried on another learned potential. The lowest structures with other added elements were also tried here, first on a learned potential. The surface's own atoms could move, but none was added or lost. A structure didn't count if a molecule had come off, if two like added atoms had bonded, if one lay among the held atoms, or if it stood over 6 Å above the starting top. DFT calculated 20 of them and relaxed 10, with PET-MAD-S choosing the optimiser's steps. DFT ranked them without spin, apart from the few that had a search for lower states, and then tried 18 of the others again with spin. The lowest in this cell needn't be the real surface's form, nor one that it can reach.", "known_errors": "This surface's values haven't been checked against measurements. On elemental metals, r²SCAN+rVV10 overbound 14 measured adatoms by a mean 12% of their bonds (0.41 eV), and RPBE erred by 5%. Against nine measured enthalpies of reactions among main-group gases, the bare electronic energies were off by a mean 2% (0.16 eV) in r²SCAN+rVV10, 8% in RPBE, 5% in rev-vdW-DF2 and 2% in HSE06. Against four of tungsten's fluorides, which also lack spin–orbit coupling, r²SCAN+rVV10 overbound by a mean 7% (0.9 eV). Removal energies haven't been checked against measurements, and aren't etch rates. They can jump by several eV between coverages, with how well the hole heals. Of about 1,600 whose remaining atoms another calculation also reached, a fifth were over 10% lower with the rest in its lowest known form. RPBE's removal energies can be far below the others'. In one test each on Si, TiN and HfO₂, relaxing the slabs in RPBE at its own volume raised them by 1, 5 and 19% (up to 0.65 eV), which closed under a fifth of that difference. A second search, twice as hard and from another seed, ended over 0.05 eV a cell above or below the first in 3 of 78 plain overlayers, and in 33 of 76 rebuilt layers. Those 33 differed by a median 3% of the mean reaction energy (0.04 eV), and four by over 10%. On the same structures and one k-point, VASP differed from our DFT code by a mean 0.7% in both 173 reaction energies (0.01 eV) and 100 removal energies (0.03 eV). Lower structures can still have been missed. A rebuilt layer's shift of levels depends on the structure that its search ended in, which all the methods share. In 76 such layers a second search moved it by a mean 22% (0.24 eV) in r²SCAN+rVV10, and by up to 2 eV, with a change of sign. It moved 78 plain overlayers' shifts by a mean 4%, and seven of those by 0.05 to 0.5 eV.", "lowest_structure_in_r²SCAN+rVV10": "Back bonds broken in the cell: 13. Added atoms that lie beneath a neighbour: 1. Atoms other than H, N, O, S and halogens that lie over 1.2 Å from the starting places that they best match: 1 Ni (up to 2.3 Å) and 2 Si (up to 7.3 Å; 2 lifted by over 1.5 Å, and at most 4.6). New bonds among the surface's own atoms: 1 Si–Si and 2 Ni–Si.", "reaction_energies_eV (negative is downhill)": [{"reaction": "1/2 Br₂(g) → Br(surface)", "mean_from_the_starting_surface": {"r²SCAN+rVV10": -1.64, "RPBE": -1.07, "rev-vdW-DF2": -1.45}, "methods_on_its_sign": "they agree", "mean_from_8_to_12_in_the_cell": {"r²SCAN+rVV10": -1.12, "RPBE": -0.87, "rev-vdW-DF2": -0.99}}, {"reaction": "Br(g) → Br(surface)", "mean_from_the_starting_surface": {"r²SCAN+rVV10": -2.81, "RPBE": -2.19, "rev-vdW-DF2": -2.7}, "methods_on_its_sign": "they agree"}, {"reaction": "HBr(g) → Br(surface) + 1/2 H₂(g)", "mean_from_the_starting_surface": {"r²SCAN+rVV10": -1.12, "RPBE": -0.6, "rev-vdW-DF2": -1.01}, "methods_on_its_sign": "they agree"}], "taking_off_an_atom": {"about": "The energy to take one atom of the surface into the gas, alone or with ligands from within 5 Å. PET-MAD-S ranked up to 12 unlike atoms that have enough within that reach, mostly with only their own and the nearest others, and DFT relaxed what the easiest of those left behind. That had no further search, so each value is an upper bound on its reaction's energy in this cell. A lone atom was taken from a modified site. Bonds and moves are net changes, since a like atom can drop into the hole. Only these products were tried.", "from_this_surface": [{"leaves_as": "Ni(g)", "its_unpaired_electrons_in_r²SCAN+rVV10": 2, "energy_eV": {"r²SCAN+rVV10": 5.55, "RPBE": 4.72, "rev-vdW-DF2": 5.56}, "methods_on_the_sign": "they agree", "bonds_cut": {"Ni–Si": 3, "Ni–Br": 1}, "atoms_tried": 7, "largest_move_of_the_rest_Å": 0.26}, {"leaves_as": "NiBr₂(g)", "its_unpaired_electrons_in_r²SCAN+rVV10": 2, "energy_eV": {"r²SCAN+rVV10": 3.97, "RPBE": 2.17, "rev-vdW-DF2": 3.99}, "methods_on_the_sign": "they agree", "bonds_cut": {"Ni–Si": 5, "Si–Br": 2, "Ni–Br": 1}, "net_bonds_gained_by_the_rest": {"Ni–Si": 2, "Si–Si": 3}, "its_ligands": "It had none of its 2 ligands, and took 2 from other atoms.", "atoms_tried": 8, "largest_move_of_the_rest_Å": 1.61}, {"leaves_as": "SiBr₄(g)", "its_unpaired_electrons_in_r²SCAN+rVV10": 0, "energy_eV": {"r²SCAN+rVV10": 0.75, "RPBE": -0.54, "rev-vdW-DF2": 0.68}, "methods_on_the_sign": "they disagree, though the two with dispersion agree", "bonds_cut": {"Ni–Br": 1}, "its_ligands": "It had 4 of its 4 ligands already.", "atoms_tried": 2, "largest_move_of_the_rest_Å": 0.46}], "from_the_starting_surface": [{"leaves_as": "Ni(g)", "its_unpaired_electrons_in_r²SCAN+rVV10": 2, "energy_eV": {"r²SCAN+rVV10": 5.79, "RPBE": 5.2, "rev-vdW-DF2": 5.89}, "methods_on_the_sign": "they agree", "bonds_cut": {"Ni–Si": 4}, "atoms_tried": 3, "largest_move_of_the_rest_Å": 0.39, "with_the_rest_in_its_lowest_known_form": {"about": "Another calculation reached a lower structure of the remaining atoms, by taking NiO off the surface with added O (1 in the cell). Getting there from this one may take several hops, which weren't calculated.", "energy_eV": {"r²SCAN+rVV10": 5.63, "RPBE": 5.11, "rev-vdW-DF2": 5.75}}}]}, "the_modified_layer": {"about": "All in r²SCAN+rVV10, as means over each group. For the surface's own atoms, two numbers are the values before and after the modification. Bonds are judged by distance. A back bond joins two of the starting surface's atoms, other than H and terminal groups, and counts as broken once it's 25% longer or another atom has gone into it. ICOHP (more negative for a stronger covalent bond, and not a bond energy) and the bond order ICOBI come from our DFT code's own, still provisional projection, and compare only between bonds of the same elements. Bader's charges are left out where their basins are in doubt. Löwdin's depend on the projection, and show only trends.", "added_atoms": [{"atoms": "7 Br, bonded to 1 Si", "height_over_those_Å": 1.24, "Bader_charge_e": -0.66, "Löwdin_charge_e": -0.14, "Br–Si": {"length_Å": 2.237, "range_Å": [2.19, 2.32], "ICOHP_eV": -6.14, "ICOBI": 0.87}}, {"atoms": "2 Br, bonded to 2 Ni", "height_over_those_Å": 1.88, "Bader_charge_e": -0.42, "Löwdin_charge_e": -0.31, "Br–Ni": {"length_Å": 2.412, "range_Å": [2.33, 2.47], "ICOHP_eV": -1.76, "ICOBI": 0.27}}, {"atoms": "2 Br, bonded to 1 Ni and 1 Si", "height_over_those_Å": 1.26, "Bader_charge_e": -0.59, "Löwdin_charge_e": -0.12, "Br–Ni": {"length_Å": 2.429, "ICOHP_eV": -1.76, "ICOBI": 0.26}, "Br–Si": {"length_Å": 2.334, "ICOHP_eV": -4.89, "ICOBI": 0.71}}, {"atoms": "1 Br, bonded to 1 Ni and 1 Si, with at least one of those over 0.6 Å above it", "height_over_those_Å": 0.17, "Bader_charge_e": -0.66, "Löwdin_charge_e": -0.12, "Br–Ni": {"length_Å": 2.752, "ICOHP_eV": -0.74, "ICOBI": 0.1}, "Br–Si": {"length_Å": 2.241, "ICOHP_eV": -5.95, "ICOBI": 0.81}}], "lowest_and_highest_added_atom_over_the_starting_top_Å": [1.55, 5.83], "mean_distance_to_the_nearest_like_added_atom_Å": {"Br": 3.56}, "the_surface's_atoms": [{"atoms": "7 Ni, bonded to 1 Br of the added atoms", "rise_Å": 0.02, "Bader_charge_e": [-0.39, -0.27], "change_of_Löwdin_charge_e": 0.02, "back_bonds_an_atom": {"before": 4.6, "kept": 3.6, "broken": 1.0}, "kept_back_bonds": {"to": "Si", "length_Å": [2.286, 2.259], "ICOHP_eV": [-2.11, -2.24], "ICOBI": [0.349, 0.363]}}, {"atoms": "3 Si, bonded to 1 Br of the added atoms", "rise_Å": -0.04, "Bader_charge_e": [0.29, 0.91], "change_of_Löwdin_charge_e": 0.21, "back_bonds_an_atom": {"before": 5.0, "kept": 4.3, "broken": 0.7, "new": {"Si": 0.3}}, "kept_back_bonds": {"to": "Ni, Si", "length_Å": [2.372, 2.298], "ICOHP_eV": [-2.1, -2.29], "ICOBI": [0.342, 0.352]}}, {"atoms": "1 lifted Si, bonded to 3 Br of the added atoms", "rise_Å": 2.47, "Bader_charge_e": [0.3, 1.9], "change_of_Löwdin_charge_e": 0.74, "back_bonds_an_atom": {"before": 5.0, "kept": 1.0, "broken": 4.0}, "kept_back_bonds": {"to": "Ni", "length_Å": [2.333, 2.181], "ICOHP_eV": [-2.27, -3.33], "ICOBI": [0.379, 0.523]}}, {"atoms": "1 lifted Si, bonded to 4 Br of the added atoms", "rise_Å": 4.61, "Bader_charge_e": [0.3, 2.68], "change_of_Löwdin_charge_e": 1.15, "back_bonds_an_atom": {"before": 5.0, "kept": 0.0, "broken": 5.0}}], "broken_back_bonds_in_the_cell": 13}, "levels_eV": {"work_function_before_and_after": {"r²SCAN+rVV10": [4.78, 5.05], "RPBE": [4.55, 4.84], "rev-vdW-DF2": [4.87, 5.11]}, "its_change": {"r²SCAN+rVV10": 0.27, "RPBE": 0.3, "rev-vdW-DF2": 0.24}}, "other_structures": {"others_that_r²SCAN+rVV10_relaxed_to_within_0.01_to_0.2_eV_a_cell": 1}, "structure": {"about": "Relaxed in r²SCAN+rVV10, in Cartesian Å, and without its 32 deepest atoms.", "cell": [[10.179, 0.0, 0.0], [0.0, 11.095, 0.0], [0.0, 0.0, 26.0]], "added": ["Br 0.45 10.56 14.44", "Br 3.41 1.36 13.77", "Br 3.45 8.88 13.37", "Br 7.15 2.48 12.51", "Br 0.36 3.38 12.32", "Br 1.51 10.88 11.09", "Br 8.07 5.41 10.72", "Br 5.21 0.17 10.63", "Br 1.45 6.60 10.54", "Br 3.60 3.52 10.54", "Br 8.45 8.81 10.33", "Br 5.00 7.40 10.17"], "others": ["Si 2.24 10.70 13.20", "Si 8.70 3.18 11.05", "Ni 8.83 2.34 9.04", "Ni 5.00 9.34 8.70", "Ni 2.41 4.59 8.68", "Ni 2.38 9.98 8.64", "Si 1.52 7.85 8.62", "Si 9.31 0.30 8.60", "Si 4.11 0.30 8.59", "Ni 4.91 3.87 8.57", "Si 6.65 2.50 8.55", "Ni 7.69 4.50 8.49", "Ni 7.58 9.94 8.49", "Ni 10.02 9.31 8.48", "Si 0.62 3.22 8.48", "Si 4.25 6.02 8.46", "Si 3.47 8.81 7.08", "Si 6.05 5.14 7.08", "Ni 2.58 1.09 7.07", "Ni 5.07 1.70 7.07", "Si 5.95 10.57 7.06", "Ni 7.65 1.03 7.06", "Si 3.33 3.25 7.05", "Si 0.92 10.65 7.03", "Ni 2.60 6.62 7.02", "Si 0.88 5.15 7.01", "Si 8.50 8.66 6.93", "Si 8.58 3.25 6.92", "Ni 0.04 1.68 6.92", "Ni 0.09 7.25 6.91", "Ni 7.72 6.58 6.81", "Ni 5.12 7.30 6.80", "Ni 5.02 3.83 5.42", "Ni 2.48 10.04 5.37", "Si 6.70 2.28 5.37", "Si 1.65 2.28 5.36", "Ni 10.16 3.79 5.35", "Si 4.14 0.48 5.35", "Ni 10.13 9.37 5.34", "Ni 7.57 10.06 5.34", "Ni 2.48 4.51 5.32", "Ni 5.02 9.39 5.32", "Ni 7.57 4.48 5.32", "Si 1.65 7.87 5.32", "Si 9.28 5.97 5.31", "Si 6.73 7.90 5.30", "Si 9.25 0.44 5.30", "Si 4.16 5.98 5.29"]}, "run_times": ["r²SCAN+rVV10 relaxation of the starting surface in our DFT code, with other functionals' single points (80 atoms): 3,146 s on 16 vCPUs (Intel Xeon).", "r²SCAN+rVV10 relaxations of a gas in our DFT code, with other functionals' single points, 7 runs (1 to 5 atoms): 29 to 1,673 s each on 8 vCPUs (AMD EPYC, Intel Xeon).", "r²SCAN+rVV10 relaxations with the treatment undone, in our DFT code (80 atoms): 195 s on 32 vCPUs (AMD EPYC 9755).", "r²SCAN+rVV10 relaxations of the surfaces that products leave behind, in our DFT code, with other functionals' single points, 2 runs (79 to 89 atoms): 815 to 7,381 s each on 32 vCPUs (Intel Xeon).", "basin hopping on the learned potentials PET-MAD-XS and PET-MAD-S (1.6), 2 runs (92 atoms): 1,978 to 2,613 s each on 16 vCPUs (Intel Xeon).", "random changes to structures, with no calculation: 5 s on 4 vCPUs (Intel Xeon).", "relaxations with a learned potential, and not DFT, 2 runs (92 atoms): 3 to 20 s each on one shared H100.", "r²SCAN+rVV10 relaxations of a coverage's candidates in our DFT code, with other functionals' single points, 2 runs (92 atoms): 3,753 to 7,442 s each on 32 vCPUs (AMD EPYC, Intel Xeon)."]}